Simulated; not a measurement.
{"formula": "HgSb4S8", "space_group": "C2/c", "property": "relaxed structure and ground state", "method": {"name": "BEEF-vdW", "program": "VASP 6.6.1", "in_general": "The crystal is relaxed with density functional theory in VASP, a plane-wave PAW code, using BEEF-vdW, a nonlocal van der Waals functional that was trained on molecules, solids and surfaces, with spin. DFT starts from a learned potential's guess (PET-MAD or PET-OMat) where that lies near the starting structure, and from the starting structure too where the guess goes far. A few collinear magnetic orders are tried wherever a moment survives, and the relaxation keeps the starting symmetry unless such an order lowers it. All this is at 0 K, for perfectly ordered crystals, without zero-point energy, spin–orbit coupling or a Hubbard U. VASP gives the energies, forces and stresses, and our own optimiser moves the atoms and the cell, with the stress corrected for the finite cutoff."}, "structure": {"cell": {"a": 22.524, "b": 4.231, "c": 31.005, "beta": 104.05}, "sites": [["Hg", "4a", 0, 0, 0], ["Hg", "4e", 0, 0.5056, 0.25], ["Sb", "8f", 0.0697, 0.1071, 0.8688], ["Sb", "8f", 0.0707, 0.394, 0.1184], ["Sb", "8f", 0.2158, 0.4163, 0.0423], ["Sb", "8f", 0.2165, 0.1389, 0.7911], ["S", "8f", 0.0391, 0.0198, 0.6709], ["S", "8f", 0.038, 0.4813, 0.4215], ["S", "8f", 0.0907, -0.0094, 0.5591], ["S", "8f", 0.0893, 0.5013, 0.3101], ["S", "8f", 0.1839, 0.454, 0.2289], ["S", "8f", 0.1844, 0.0254, 0.9787], ["S", "8f", 0.2239, 0.0252, 0.6484], ["S", "8f", 0.2241, 0.4793, 0.8984]], "relaxed_in": "BEEF-vdW", "starting_structure": "a measured one from the Crystallography Open Database", "before_relaxation": {"space_group": "C2/c", "cell": {"a": 21.426, "b": 3.995, "c": 30.154, "beta": 104.26}, "sites": [["Hg", "4a", 0, 0, 0], ["Hg", "4e", 0, 0.4966, 0.25], ["Sb", "8f", 0.0747, 0.062, 0.8695], ["Sb", "8f", 0.0751, 0.4411, 0.1194], ["Sb", "8f", 0.2133, 0.435, 0.0423], ["Sb", "8f", 0.2137, 0.1015, 0.7917], ["S", "8f", 0.0394, 0.0128, 0.6727], ["S", "8f", 0.0387, 0.4879, 0.4226], ["S", "8f", 0.0936, 0.0013, 0.5595], ["S", "8f", 0.0937, 0.4915, 0.3101], ["S", "8f", 0.1814, 0.4673, 0.2278], ["S", "8f", 0.1817, 0.0138, 0.978], ["S", "8f", 0.2224, 0.0226, 0.6487], ["S", "8f", 0.2219, 0.4866, 0.8986]]}}, "values": {"volume_Å3_per_atom": 27.56, "density_g_per_cm3": 4.38, "formation_energy_eV_per_atom": -0.23, "band_gap_eV": 1.48, "least_direct_gap_eV": 1.76, "magnetic_order": "none"}, "measured": ["Measured at an unlisted temperature: a = 21.426 Å, b = 3.995 Å, c = 30.154 Å and β = 104.26° (Borisov et al., Crystallography Reports 55, 224, 2010; COD 9017849). The relaxed volume is 14.6% larger. In the measured cell, the relaxed fractional coordinates put every atom within 0.21 Å of its measured place."], "notes_on_the_results": {"notes": ["Relaxed HgSb₄S₈: space group C2/c, 52 atoms in the primitive cell, 27.56 Å³ per atom, 4.38 g/cm³", "Neighbours: Hg1 and Hg2 have 2 S at 2.39 Å (179 to 180° apart) [more S from 3.44 Å]. Sb1, Sb2, Sb3 and Sb4 have 5 S (3 at 2.49 to 2.61 and 2 at 3.14 to 3.29 Å) [SbS₃ trigonal pyramid; more S from 3.42 Å]. S1, S2, S5 and S6 have 3 Sb (2 at 2.49 to 2.61 and 1 at 3.14 to 3.22 Å, the nearest two 92 to 101° apart). S3 and S4 have 1 Hg at 2.39 Å and 2 Sb (1 at 2.57 to 2.58 and 1 at 3.25 to 3.28 Å). S7 and S8 have 1 S at 2.08 Å and 2 Sb (1 at 2.60 to 2.61 and 1 at 3.25 to 3.29 Å). The shortest Sb–Sb distance is 3.63 Å and Hg–Sb 3.99 Å.", "The strongest bonds, judged by their lengths, form layers, and the shortest contact between those is Sb–S at 3.42 Å.", "DFT ends in this structure both from the starting structure and from a learned potential's guess.", "Formation energy: −0.230 eV per atom, from fcc Hg (space group Fm-3m, not its usual form; BEEF-vdW hardly binds mercury, so this is a much expanded insulator, and not the metal), rhombohedral Sb (space group R-3m) and orthorhombic S₈ (space group Fddd).", "Magnetism: no moments survive from a start with parallel spins.", "Band gap (BEEF-vdW): 1.48 eV, indirect, from a point near k = (0, 0.24, 0) to the zone-boundary point k = (1, 0, 0). The least direct gap is 1.76 eV, at a point near k = (0, 0.22, 0). Here k is in the reciprocal axes of the conventional cell."]}, "run_times": {"this_calculation": ["The learned potential PET-MAD, first guess at the structure, which DFT may not use (52 atoms): 16 s on 4 vCPUs (Intel Xeon).", "VASP, BEEF-vdW single point, 2 runs (52 atoms, 12 k-points, spin-polarised, light settings): 8.3 to 44 min each on 32 vCPUs (AMD EPYC).", "The learned potential PET-OMat, finite-difference Hessian to precondition DFT's relaxation, 3 runs (52 atoms): 12 to 16 s each on 4 vCPUs (Intel Xeon), summing to 43 s.", "VASP, BEEF-vdW relaxation, 3 runs (52 atoms): from 78 min (20 k-points, 3 steps) to 3.5 h (12 k-points, 16 steps) on 32 vCPUs, summing to 6.2 h.", "VASP, BEEF-vdW single point with band energies (52 atoms, 12 k-points, bands at 103 k-points): 3.7 h on 32 vCPUs (AMD EPYC).", "Together these used 343 vCPU-hours."]}}